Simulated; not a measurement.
{"formula": "AuSnTe", "space_group": "Pca2_1", "property": "Mössbauer parameters", "of": {"nucleus": "197Au"}, "method": {"name": "r²SCAN+rVV10", "program": "dft", "known_error": "Those of linear gold(I) were 11 to 38% too small, and those of square-planar gold(III) up to 1.9 mm/s off, most of all where the measured one is near zero."}, "notes": ["Spin–orbit coupling is left out, which can move the gradients at and beside Au, Sn and Te. In our tests it moved some heavy elements' by next to nothing, and Bi's in Bi₂Se₃ by over half."], "values": {"sites": {"Au": {"isomer_shift_mm_per_s": null, "quadrupole_splitting_mm_per_s": -0.38, "Vzz_1e21_V_per_m2": -3.46, "asymmetry": 0.46, "Vzz_axis": "at 66° to its shortest bond (to Sn)"}}}, "structure": {"cell": {"a": 6.75, "b": 6.772, "c": 6.774}, "sites": [["Au", "4a", 0.0081, 0.2401, 0], ["Sn", "4a", 0.1202, 0.1235, 0.3745], ["Te", "4a", 0.128, 0.6273, 0.1231]], "relaxed_in": "r²SCAN+rVV10", "starting_structure": "a calculated one from the Alexandria database"}, "ground_state": {"method": "r²SCAN+rVV10", "program": "dft", "energy_above_hull_meV_per_atom": 19, "magnetic_order": "none"}, "notes_on_the_results": {"notes": ["The parameters are for atoms at rest. Velocities are for the γ ray of 77.3 keV. The splitting has the sign of eQVzz, for the ground level's tabulated quadrupole moment Q of +547 mb (Stone, IAEA, INDC(NDS)-0833, 2021).", "At Au the isomer shift comes out as +2.41 mm/s.", "At Au, a coarser mesh of k-points changes the quadrupole splitting by 0.03 mm/s.", "By Löwdin's projections in the DFT code, Au's d orbitals hold 9.58 electrons, and dxy + dx²−y² − (dxz + dyz)/2 − dz² is +0.01, with z along the axis of Vzz. These counts move charge from anions to cations, so they compare only between sites with like neighbours, and to about 0.03 electron. A positive imbalance makes Vzz more positive, but uneven p orbitals, which aren't counted, often outweigh it.", "The isomer shift is against a source in Pt, from the density at the nucleus by a straight line that is fitted to the measured shifts of 12 sites. It misses those by nearly a fifth of their range, so the shift isn't given as a value.", "The remaining notes are on the crystal's structure and ground state.", "The crystal lies 19 meV per atom above another structure of this formula, one built by analogy with a form of PtSnTe, in space group P2_13."]}, "run_times": {"this_property": ["r²SCAN+rVV10 single point with electric field gradients (12 atoms, 588 k-points): 3.0 min on 4 vCPUs (Intel Xeon).", "r²SCAN+rVV10 single point with electric field gradients on a coarser k-mesh as a check (12 atoms, 288 k-points): 64 s on 4 vCPUs (Intel Xeon).", "r²SCAN+rVV10 single point (12 atoms, 288 k-points): 25 s on 16 vCPUs (AMD EPYC).", "Together these used 23 vCPU-minutes."]}}